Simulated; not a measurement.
{"formula": "C9H7NaO7", "space_group": "P-1", "property": "surface energy and band edges", "of": {"face": "(1 0 1)", "termination": "O, with H at 0.44 Å beneath it as cut"}, "method": {"name": "r²SCAN+rVV10 on a slab, with HSE06 for the band edges that are marked so", "program": "dft", "known_error": "In our tests on ten faces, ionisation energies were on average 0.4 eV off in HSE06 and 0.8 in r²SCAN, and up to 1.1 and 1.7 too low (MgO), and seven faces' affinities 0.3 and 0.4 eV off on average, and up to 0.9 and 1.2; the surface energy is untested."}, "notes": ["The cut isn't flat, but goes round some atoms.", "The slab is bare and stoichiometric. A learned potential (PET-OMat) chose its cut and starting positions, from which r²SCAN+rVV10 relaxed it, with its middle held. A reconstruction may have been missed.", "The remaining notes are on the crystal's structure and ground state.", "The gap in r²SCAN+rVV10 is typically 20 to 30% too narrow, by our tests."], "caution": "The crystal's structure or ground state is in some doubt; see the notes after the results.", "values": {"surface_energy_J_per_m2": 0.24, "ionisation_energy_eV": 6.76, "electron_affinity_eV": 3.32, "ionisation_energy_hse06_eV": 7.26, "electron_affinity_hse06_eV": 2.97, "gap_at_face_eV": 3.44, "tensile_surface_stress_averaged_over_directions_N_per_m": 0.1, "outer_atoms_move_out_from_slab_middle_A": {"O": -0.17}}, "structure": {"cell": {"a": 6.873, "b": 6.876, "c": 10.524, "alpha": 87.86, "beta": 83.17, "gamma": 68.17}, "sites": [["Na", "2i", 0.2163, 0.3234, 0.4123], ["H", "2i", -0.0317, 0.8238, 0.0876], ["H", "2i", 0.0684, 0.3396, 0.1588], ["H", "2i", 0.1146, 0.7573, 0.6942], ["H", "2i", 0.2013, 0.513, 0.6757], ["H", "2i", 0.2403, 0.9853, 0.5739], ["H", "2i", 0.2375, 0.7695, 0.8999], ["H", "2i", 0.3004, 0.2667, 0.8519], ["C", "2i", 0.0244, 0.8289, 0.3367], ["C", "2i", 0.1273, 0.8071, 0.1012], ["C", "2i", 0.1827, 0.8123, 0.2236], ["C", "2i", 0.2773, 0.776, 0.9958], ["C", "2i", 0.3599, 0.2854, 0.1031], ["C", "2i", 0.3899, 0.7861, 0.2409], ["C", "2i", 0.4441, 0.8089, 0.3722], ["C", "2i", 0.4605, 0.2466, 0.865], ["C", "2i", 0.4835, 0.7499, 0.0122], ["O", "2i", 0.0533, 0.693, 0.4185], ["O", "2i", 0.0769, 0.6348, 0.7111], ["O", "2i", 0.1497, 0.0034, 0.6629], ["O", "2i", 0.1688, 0.3104, 0.0771], ["O", "2i", 0.309, 0.9618, 0.4368], ["O", "2i", 0.3872, 0.3154, 0.5921], ["O", "2i", 0.4057, 0.292, 0.2113]], "relaxed_in": "r²SCAN+rVV10", "starting_structure": "a measured one from the Crystallography Open Database", "slab": {"atoms": 144, "thickness_A": 17.1, "surface_cell": {"a": 6.88, "b": 11.87, "gamma": 100.5}}}, "ground_state": {"method": "r²SCAN+rVV10", "program": "dft", "energy_above_hull_meV_per_atom": 132, "magnetic_order": "none"}, "notes_on_the_results": {"notes": ["Relaxing forms new H–O bonds of 1.03 Å.", "The cut breaks 2.5 Na–O (2.33 Å) bonds per nm², besides 2.5 H···O (1.67 Å) hydrogen bonds, for the two new faces together.", "The remaining notes are on the crystal's structure and ground state.", "Its volume ends 5% smaller than in the measured structure from which it began."]}, "run_times": {"this_property": ["The learned potential PET-OMat, first guess at the structure, which DFT may not use (48 atoms): 31 s on 4 vCPUs (AMD EPYC).", "The learned potential PET-OMat, screening and relaxations of candidate slabs, 5 runs: from 9 s (at most 128 atoms) to 28 min (at most 200 atoms, 6 faces) on 16 vCPUs (AMD EPYC), summing to 58 min.", "r²SCAN+rVV10 relaxation in a fixed cell, 6 runs (6 k-points, cell with vacuum): from 50 s (96 atoms, 12 steps) to 2.9 min (192 atoms, 17 steps) on 16 vCPUs (AMD EPYC), summing to 8.7 min.", "r²SCAN+rVV10 single point, 12 runs: from 7 s (48 atoms, 24 k-points) to 48 s (192 atoms, 6 k-points, cell with vacuum) on 16 vCPUs (AMD EPYC), summing to 4.1 min.", "r²SCAN+rVV10 single point with band energies, 5 runs: from 7 s (48 atoms, 12 k-points, bands at 1 k-point) to 87 s (192 atoms, 6 k-points, bands at 17 k-points, cell with vacuum) on 16 vCPUs (AMD EPYC), summing to 4.2 min.", "HSE06 single point with band energies (48 atoms, 12 k-points, bands at 3 k-points): 21 s on 16 vCPUs (AMD EPYC).", "HSE06 single point, 3 runs (4 k-points, cell with vacuum): from 62 s (96 atoms) to 2.5 min (144 atoms) on 16 vCPUs (AMD EPYC), summing to 4.8 min.", "Together these used 22 vCPU-hours.", "These runs were for 3 cuts of its faces together."]}}